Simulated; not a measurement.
{"formula": "CsKPuCl6", "space_group": "P-31c", "property": "refractive index and optical absorption", "method": {"name": "r²SCAN+rVV10 by independent particles, moved to HSE06's gap, without excitons, local fields, phonons or spin–orbit coupling", "program": "dft", "known_error": "We have no test on magnets, and in our tests on 54 other crystals with direct gaps over 1.2 eV, it missed the refractive index measured below the gap by 3% on average."}, "notes": ["Spin–orbit coupling, which is left out, splits a partly filled f shell, and may change the gap and this spectrum markedly.", "The onsets share the error of HSE06's gap. We have no test on such magnets, and in our tests on four magnetic dioxides of actinides HSE06 missed the measured gap by 0.3 eV on average.", "The remaining notes are on the crystal's structure and ground state.", "A partly filled 5f shell has several states in r²SCAN, and a calculation can end in one that is up to 0.1 eV per atom above the lowest, with another gap and another ranking of the magnetic orders.", "r²SCAN puts the filled 5f levels of plutonium too high and the empty ones too low, so the real gap may be much wider than r²SCAN's, as it was by 1.5 to 2 eV in our tests of three dioxides.", "With spin–orbit coupling a gap in r²SCAN+rVV10 is usually too narrow, so it needn't be nearer the real one than the gap without.", "r²SCAN+rVV10 can choose the wrong magnetic order, or give one to a crystal that really has none."], "caution": "Some of these results are doubtful; see the notes after them.", "values": {"refractive_index_at_long_wavelengths": 1.62, "electronic_permittivity": 2.62, "refractive_index_at_589_nm": 1.65, "refractive_index_at_589_nm_by_polarisation": {"across c": 1.66, "along c": 1.63}, "birefringence_at_long_wavelengths": 0.036, "birefringence_at_589_nm": 0.043, "abbe_number": 28, "onset_of_direct_absorption_at_1_per_μm_eV": 3.74, "onset_above_band_gap_eV": 0.78, "onset_of_direct_absorption_at_10_per_μm_eV": 4.13, "direct_absorption_at_589_nm_per_μm": 0, "efficiency_of_an_ideal_solar_cell_0.5_μm_thick_by_direct_absorption_percent": 1.2}, "structure": {"cell": {"a": 7.783, "c": 12.738}, "sites": [["Cs", "2b", 0, 0, 0], ["K", "2c", "1/3", "2/3", 0.25], ["Pu", "2d", "2/3", "1/3", 0.25], ["Cl", "12i", 0.0487, 0.401, 0.6341]], "relaxed_in": "r²SCAN+rVV10", "starting_structure": "a calculated one from the Alexandria database"}, "ground_state": {"method": "r²SCAN+rVV10", "program": "dft", "energy_above_hull_meV_per_atom": 62, "magnetic_order": "ferromagnetic", "kind_of_order_is_decided_in_this_method": false}, "notes_on_the_results": {"notes": ["Every transition is moved up by 1.70 eV, which makes the least direct gap 2.97 eV, as in HSE06. That is also its band gap, to within 0.02 eV.", "The transition across r²SCAN+rVV10's least direct gap, at Γ, is forbidden or nearly so: its Kane energy 2|p|²/m is under 0.01 eV. The first transition at that point whose mean Kane energy is 1 eV or more lies 2.83 eV higher.", "Direct absorption that is under 1 per μm, but can still matter in a thick piece, begins at the least direct gap of 2.97 eV.", "Some polarisation reaches 1 per μm at 3.72 eV, and at 3.84 eV all of them do, a spread of 0.12 eV. By axis, it is first reached at 3.76 eV across c and 3.73 eV along c.", "Up to 10 eV, the mean ε₂, smoothed by 0.1 eV, has peaks of 0.86 at 4.2 eV, 2.0 at 6.0 eV, 2.3 at 7.3 eV and 3.1 at 9.0 eV.", "Sunlight (AM1.5G) offers 2.1 mA/cm² above the band gap of 2.96 eV, of which a film 500 nm thick on a mirror, with no reflection at its front, absorbs 0.5. With only the radiative loss of a perfect absorber with that gap, a film's efficiency would be 1.2%. That is as uncertain as the absorption near the edge.", "The shift exceeds the gap that it corrects, so the strength of the absorption near the edge is uncertain. Where that absorption is strong, the index is uncertain too, even at long wavelengths. In a magnet one shift for all transitions is crude, and those within an ion's own shell, which colour many such crystals, are missing. Its magnetic order, with its orbitals, has less symmetry than the given structure, and so adds to any difference between polarisations. Domains, or warmth, would average that part out. With Pu, spin–orbit coupling could lower the edge by anything from almost nothing to about 1.2 eV, and no value from this spectrum is corrected for that. If p, d or f levels of Pu form a band edge, spin–orbit coupling mixes them, which can brighten a weak or forbidden transition, though not one that parity forbids, and can shrink the spread between polarisations. r²SCAN+rVV10 misplaces the f levels of Pu, so the transitions from or to them are unreliable.", "The order of its spins splits polarisations that the given structure makes alike, so the spread of the onsets is unsure, and the birefringence may owe something to that order.", "The remaining notes are on the crystal's structure and ground state.", "The ground state's moments on plutonium are the spins alone, without the orbital moments that spin–orbit coupling brings. The real moments on plutonium, and their order, may be quite different, or they may vanish.", "The magnetic order is undecided, since the lowest states are too close to rank with confidence.", "A distortion to a lower symmetry strains the crystal by up to 1.8% and shifts atoms by up to 0.05 Å, which is averaged out in the structure that is given.", "The magnetic order is in doubt, since the runs that ranked the orders may have filled the orbitals differently."]}, "run_times": {"this_property": ["HSE06 single point with band energies, 2 runs (18 atoms, 12 k-points, bands at 3 k-points, spin-polarised): 7.3 to 9.7 min each on 32 vCPUs (Intel Xeon).", "PBEsol+U single point, 2 runs (18 atoms, 4 k-points, spin-polarised): 29 to 33 s each on 4 vCPUs (Intel Xeon).", "PBEsol+U search for the lowest filling of the orbitals (18 atoms, 4 k-points, spin-polarised, light settings): 5.8 min on 4 vCPUs (Intel Xeon).", "r²SCAN+rVV10 single point with independent-particle optics, 2 runs (18 atoms, 60 k-points, spin-polarised): 3.0 min (1 k-point for the optics, 55 empty bands) and 25 min (137 empty bands, k·p interpolation between the k-points) on 16 vCPUs (Intel Xeon).", "Together these used 17 vCPU-hours."]}}